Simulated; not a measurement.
{"material": "amorphous Si₅₇Al₃₆Ca₇ oxide", "family": "silicate glasses and oxynitrides", "design": {"base": "Si", "second": "Ca", "second_percent": 7, "third": "Al", "third_percent": 36, "fourth": null, "fourth_percent": 0, "nitrogen": 0}, "nominal_atomic_percent": {"Al": 13.09, "Ca": 2.55, "O": 63.64, "Si": 20.73}, "method": "One cell of this glass, which learned potentials quenched from the melt and DFT then relaxed. One cell's values scatter about the glass's. Springs kept the hot anions from pairing. So fast a quench leaves more disorder than a real glass has, and the composition may really crystallise or unmix. VASP then calculated the cells in r²SCAN+rVV10 at one k-point, without spin. A cell counts as relaxed if no force is over 0.15 eV/Å. A learned potential proposes how the ions follow a strain or a field, and directions in which it slides are pinned. That can leave one cell's modulus a fifth too high. The moduli are Voigt's averages, an upper bound. Neighbours are counted within 1.32 times the cation's usual distance to its three nearest anions, and their means are over the cations. The mean bond length averages each kind of bond's median. The formation energy is from the elements' crystals and molecules, whose runs had their own cutoff and k-meshes, with no correction. The electrons' responses are plain r²SCAN's. The spectrum is of independent electrons on a finer mesh, with the empty bands raised by HSE06's shift. Tauc's line is fitted where α is 30,000 to 200,000 per cm, and no gap is given where it ends well below the cells' lowest transitions. The index is at 633 nm, from ε∞ in a finite field, with that spectrum's dispersion.", "check_against_measurements": {"summary": "Against measurements on dense films and bulk glasses of oxides and oxynitrides, this method's mean error, and its root-mean-square error in a change, were: density 1% low and 5% (45 cases); Young's modulus 18% low and 21% (29 cases); index 1% high and 3% (34 cases); dielectric constant κ 3% low and 37% (76 cases); Tauc gap 13% low and 23% (31 cases, and 1 with no value). Over amorphous materials of all sorts, they were 1% high and 2% for 50 bond lengths, and 1% high and 13% for 53 coordination numbers. No formation energy or thermal conductivity was compared.", "properties": {"density": {"bar": "met", "least_change_taken_as_resolved": "12%"}, "Young's modulus": {"bar": "missed, with an error in a change of 21% (23% among films), against a bar of 11% and 64% for predicting no change", "least_change_taken_as_resolved": "26%"}, "refractive index": {"bar": "missed, with an error in a change of 4.1% among films, against a bar of 3.5% and 19% for predicting no change", "least_change_taken_as_resolved": "7%"}, "dielectric constant κ": {"bar": "missed, with an error in a change of 37% (45% among films), against a bar of 15% and 90% for predicting no change", "least_change_taken_as_resolved": "45%"}, "Tauc gap": {"bar": "missed, with an error in a change of 23%, against a bar of 9% and 39% for predicting no change", "least_change_taken_as_resolved": "26%"}, "mean bond length": {"bar": "missed, with an error in a change of 2.7% among films, against a bar of 2% and 22% for predicting no change", "least_change_taken_as_resolved": "4%"}, "mean coordination number": {"bar": "missed, with an error in a change of 13% (15% among films), against a bar of 10% and 69% for predicting no change", "least_change_taken_as_resolved": "17%"}}}, "atoms_in_the_cell": {"Al": 14, "Ca": 2, "O": 65, "Si": 21}, "density_g_per_cm3": 2.36, "youngs_modulus_gpa": 64.994, "mean_coordination": 4.216, "mean_bond_length_angstrom": 1.749, "formation_energy_ev_per_atom": -3.043, "bulk_modulus_gpa": 44.172, "shear_modulus_gpa": 25.899, "failures": [], "structure_from_the_learned_potential": {"cubic_cell_side_angstrom": 11.42, "positions_angstrom": {"Al": [[5.453, 11.363, 11.179], [4.289, 4.984, 5.519], [8.786, 5.929, 9.181], [0.064, 1.666, 6.513], [8.96, 10.868, 6.216], [10.143, 0.436, 8.767], [7.835, 10.522, 10.401], [9.222, 7.627, 6.387], [6.336, 9.057, 3.912], [8.082, 3.758, 2.334], [1.462, 7.751, 2.719], [6.268, 6.2, 2.691], [6.321, 8.312, 11.042], [4.229, 9.476, 6.157]], "Ca": [[7.411, 2.535, 10.284], [3.295, 1.684, 4.8]], "O": [[3.28, 4.314, 4.225], [4.664, 3.327, 6.102], [8.464, 0.585, 11.138], [7.267, 2.94, 6.117], [0.04, 2.528, 8.071], [4.754, 6.117, 1.883], [0.619, 8.047, 1.244], [9.256, 10.283, 9.142], [3.791, 11.095, 11.181], [9.449, 7.651, 1.309], [6.974, 7.472, 3.7], [10.587, 8.181, 10.372], [8.715, 3.319, 3.872], [3.165, 11.273, 2.372], [5.576, 5.871, 6.785], [8.694, 2.794, 0.99], [9.082, 1.933, 8.808], [9.376, 7.459, 8.295], [10.383, 0.31, 6.998], [8.572, 0.964, 4.947], [2.626, 7.178, 8.748], [6.28, 1.168, 3.339], [6.168, 3.773, 8.336], [7.472, 10.323, 4.273], [5.844, 1.45, 0.628], [9.491, 9.28, 6.115], [2.347, 1.69, 0.68], [1.596, 3.381, 2.615], [6.362, 3.527, 2.189], [3.303, 4.172, 0.806], [3.874, 10.575, 4.785], [11.32, 0.22, 9.992], [0.838, 6.91, 6.726], [4.073, 2.309, 2.511], [10.747, 1.103, 0.98], [7.617, 7.093, 6.245], [8.585, 0.481, 2.36], [5.054, 10.276, 7.466], [10.294, 10.04, 0.581], [0.542, 7.608, 4.134], [5.241, 9.66, 2.741], [3.126, 5.951, 6.338], [1.316, 1.577, 5.447], [7.913, 8.662, 10.156], [5.665, 5.661, 4.442], [2.821, 8.736, 2.993], [9.473, 4.514, 8.483], [2.867, 8.6, 6.611], [0.722, 5.092, 4.565], [1.328, 10.736, 0.582], [7.572, 11.174, 7.204], [6.887, 7.19, 0.828], [6.501, 10.023, 0.142], [10.076, 6.38, 5.581], [8.89, 5.804, 10.939], [7.089, 6.103, 9.014], [4.883, 8.005, 10.165], [5.447, 8.353, 5.382], [6.419, 0.044, 9.546], [4.55, 5.552, 9.304], [5.555, 1.404, 7.533], [3.023, 6.557, 11.292], [2.157, 5.974, 2.406], [9.85, 2.856, 6.298], [8.001, 5.492, 2.098]], "Si": [[3.382, 5.748, 1.211], [1.893, 4.695, 3.564], [6.14, 11.345, 7.858], [2.405, 7.155, 7.104], [8.384, 6.536, 0.855], [9.392, 8.649, 9.404], [10.671, 8.438, 0.585], [3.74, 10.002, 3.238], [3.753, 6.882, 9.86], [0.207, 6.525, 5.261], [2.694, 0.101, 0.837], [9.953, 3.093, 8.015], [2.792, 2.894, 1.629], [6.298, 6.871, 5.431], [11.308, 11.251, 0.116], [5.901, 2.867, 6.988], [9.149, 1.234, 1.049], [5.834, 5.425, 8.338], [8.587, 2.624, 5.279], [7.655, 0.35, 3.651], [5.642, 2.107, 2.125]]}}, "structure_relaxed_by_dft": {"cubic_cell_side_angstrom": 11.368, "positions_angstrom": {"Al": [[5.443, 11.325, 11.119], [4.251, 4.966, 5.479], [8.744, 5.898, 9.141], [0.113, 1.655, 6.481], [8.958, 10.813, 6.177], [10.126, 0.432, 8.719], [7.823, 10.482, 10.358], [9.163, 7.581, 6.361], [6.302, 9.01, 3.902], [8.059, 3.755, 2.33], [1.447, 7.702, 2.727], [6.236, 6.164, 2.682], [6.289, 8.293, 10.998], [4.189, 9.438, 6.134]], "Ca": [[7.412, 2.551, 10.24], [3.345, 1.674, 4.799]], "O": [[3.246, 4.271, 4.198], [4.633, 3.322, 6.075], [8.442, 0.599, 11.082], [7.251, 2.952, 6.094], [0.079, 2.506, 8.047], [4.721, 6.107, 1.876], [0.626, 8.008, 1.249], [9.236, 10.238, 9.098], [3.787, 11.022, 11.093], [9.406, 7.622, 1.311], [6.947, 7.426, 3.709], [10.551, 8.125, 10.326], [8.705, 3.303, 3.851], [3.174, 11.22, 2.341], [5.52, 5.827, 6.761], [8.655, 2.8, 0.981], [9.056, 1.919, 8.763], [9.33, 7.415, 8.249], [10.374, 0.3, 6.956], [8.547, 0.959, 4.94], [2.603, 7.16, 8.684], [6.239, 1.177, 3.356], [6.12, 3.735, 8.314], [7.43, 10.273, 4.268], [5.822, 1.454, 0.636], [9.476, 9.219, 6.059], [2.35, 1.674, 0.636], [1.551, 3.354, 2.572], [6.334, 3.533, 2.205], [3.288, 4.156, 0.791], [3.882, 10.549, 4.762], [11.297, 0.233, 9.946], [0.784, 6.853, 6.703], [4.04, 2.301, 2.502], [10.721, 1.108, 0.997], [7.546, 7.086, 6.26], [8.544, 0.486, 2.356], [5.05, 10.188, 7.445], [10.237, 10.001, 0.573], [0.494, 7.542, 4.119], [5.222, 9.594, 2.71], [3.1, 6.013, 6.221], [1.362, 1.59, 5.406], [7.882, 8.62, 10.113], [5.631, 5.62, 4.418], [2.795, 8.693, 3.033], [9.441, 4.496, 8.44], [2.769, 8.634, 6.574], [0.682, 5.026, 4.553], [1.327, 10.663, 0.593], [7.574, 11.1, 7.174], [6.843, 7.164, 0.832], [6.491, 9.993, 0.151], [9.968, 6.294, 5.552], [8.838, 5.762, 10.895], [7.046, 6.064, 8.988], [4.852, 7.989, 10.117], [5.38, 8.306, 5.351], [6.404, 0.058, 9.494], [4.502, 5.531, 9.274], [5.537, 1.362, 7.421], [2.978, 6.553, 11.245], [2.129, 5.941, 2.405], [9.841, 2.84, 6.272], [7.968, 5.481, 2.105]], "Si": [[3.35, 5.729, 1.206], [1.854, 4.646, 3.544], [6.135, 11.273, 7.816], [2.351, 7.163, 7.047], [8.339, 6.511, 0.856], [9.359, 8.606, 9.354], [10.628, 8.405, 0.585], [3.73, 9.958, 3.222], [3.714, 6.874, 9.814], [0.153, 6.453, 5.238], [2.697, 0.084, 0.804], [9.942, 3.078, 7.984], [2.765, 2.872, 1.603], [6.253, 6.838, 5.411], [11.27, 11.207, 0.119], [5.877, 2.849, 6.947], [9.121, 1.242, 1.051], [5.789, 5.389, 8.314], [8.574, 2.618, 5.262], [7.618, 0.354, 3.649], [5.613, 2.11, 2.128]]}}, "run_times": ["melt and quench on the learned potential PET-MAD-S 1.6 (with VASP's single points, to correct its pressure), 4 runs (102 to 104 atoms): 3,661 to 6,396 s each on 4 vCPUs (AMD EPYC, Intel Xeon).", "r²SCAN+rVV10 relaxation in VASP, 6 runs (99 to 104 atoms): 305 to 658 s each on 16 vCPUs (AMD EPYC).", "r²SCAN response to a field in VASP, 4 runs (99 to 104 atoms): 764 to 1,210 s each on 16 vCPUs (AMD EPYC, Intel Xeon).", "r²SCAN+rVV10 force constants in VASP, 4 runs (99 to 104 atoms): 471 to 951 s each on 16 vCPUs (AMD EPYC, Intel Xeon).", "r²SCAN+rVV10 elastic constants in VASP, 6 runs (99 to 104 atoms): 678 to 1,556 s each on 16 vCPUs (AMD EPYC, Intel Xeon).", "HSE06 levels in VASP, 4 runs (99 to 104 atoms): 89 to 193 s each on 16 vCPUs (AMD EPYC, Intel Xeon).", "r²SCAN optical spectrum in VASP, 4 runs (99 to 104 atoms): 362 to 785 s each on 16 vCPUs (AMD EPYC, Intel Xeon).", "melt and quench on the learned potential PET-MAD-S 1.6, 2 runs (99 atoms): 6,619 to 6,917 s each on 4 vCPUs (AMD EPYC)."]}